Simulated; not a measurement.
{"formula": "Li2UO4", "space_group": "Pnma", "property": "lattice thermal conductivity", "of": {"temperature_K": 600}, "method": {"name": "the phonons' Boltzmann equation with three-phonon, four-phonon and isotope scattering, and wave-like tunnelling between branches, on forces from r²SCAN", "program": "The DFT code, phono3py 4.13 and FourPhonon 1.3, with our own scripts for the force constants", "known_error": "In our tests near 300 K, some in PBEsol, crystals that were too anharmonic for this method or had imaginary modes came out at 0.3 to 4 times the measured value."}, "notes": ["An element's sites are numbered in the order in which the structure lists them.", "Wavevectors q are in the reciprocal axes of the conventional cell.", "The vibrations are calculated without spin–orbit coupling, which can shift them with such heavy atoms.", "The remaining notes are on the crystal's structure and ground state.", "Where empty 5f levels set the gap, that in r²SCAN can be far narrower than a hybrid functional's, and we haven't tested it against measurement.", "With spin–orbit coupling a gap in r²SCAN is usually too narrow, so it needn't be nearer the real one than the gap without."], "caution": "Some of these results are doubtful; see the notes after them.", "values": {"conductivity_W_per_m_K": null}, "structure": {"cell": {"a": 10.513, "b": 6.061, "c": 5.11}, "sites": [["Li", "4a", 0, 0, 0], ["Li", "4c", 0.0746, 0.25, 0.4566], ["U", "4c", 0.262, 0.25, 0.0114], ["O", "4c", 0.1033, 0.25, 0.8212], ["O", "4c", 0.413, 0.25, 0.2201], ["O", "8d", 0.1636, 0.0142, 0.2653]], "relaxed_in": "r²SCAN", "starting_structure": "a measured one from the Crystallography Open Database"}, "ground_state": {"method": "r²SCAN", "program": "dft", "energy_above_hull_meV_per_atom": 0, "magnetic_order": "none"}, "notes_on_the_results": {"notes": ["The conductivity isn't settled, since at 600 K the calculated widths of its phonons are on average 37.1% of their frequencies, counting none as over 100%, and we trust this perturbation theory only up to 8%. Without four-phonon scattering, whose calculated rates are unsure once they are so high, the mean width would be 11.7%. The fitted force constants give no imaginary phonon.", "The solution itself came to 0.95 W/(m K), as a mean over directions. That and the figures below may be far off, and count as no values. In our tests, crystals that were too anharmonic mostly came out at 0.4 to 0.9 times their measured conductivities, but CuI at 4 times. The force constants were fitted to the forces in 50 randomly displaced supercells, with Born charges found by perturbation theory with r²SCAN.", "By direction, the solution came to 1.04 W/(m K) along a, 0.90 along b and 0.92 along c.", "The heat capacity is 3.32 MJ/(m³ K). In displacements as large as classical thermal motion's, the cubic forces are 23% of the harmonic ones. The strongest bonds set that figure, which says little of a loosely held atom. Over all the modes, most of which carry little heat, the phonons' widths are on average 37.1% of their frequencies, and would be 11.7% without four-phonon scattering. Four-phonon collisions make 36% of the scattering of those that carry the heat.", "Half of the heat is carried by phonons below 296 cm⁻¹, and nine tenths below 702, in a spectrum that reaches 812. Half is carried by free paths of over 0.57 nm, in modes that hold 2.7% of the heat capacity. Half is carried by phonons that are faster than 2.3 km/s, and half by those that live longer than 0.19 ps. These medians follow whichever modes still carry the heat, so more scattering can raise them.", "By frequency, in steps of 100 cm⁻¹ from zero, the shares of the heat are 39, 4, 8, 9, 5, 20, 5 and 10%. By branch, counted from the lowest at each wavevector, the first 6 carry 7, 13, 6, 3, 7 and 1%, and the other 78 together 62%.", "These are the 8 modes with the largest shares of the heat on this mesh of 189 wavevectors, each with its number of equivalent wavevectors, its frequency, speed and lifetime, and their joint share: branch 2 at q = (1/3, 0, 1/9), ×4, 36 cm⁻¹, 3.2 km/s, 2.1 ps, 3.9%; branch 5 at q = (1/3, 0, 0), ×2, 53 cm⁻¹, 4.5 km/s, 1.2 ps, 3.0%; branch 3 at q = (0, 0, 1/9), ×2, 33 cm⁻¹, 4.3 km/s, 1.5 ps, 2.0%; branch 5 at q = (1/3, 0, 1/9), ×4, 56 cm⁻¹, 3.9 km/s, 0.58 ps, 1.7%; branch 5 at q = (1/3, 1/7, 0), ×4, 59 cm⁻¹, 3.9 km/s, 0.56 ps, 1.6%; branch 3 at q = (0, 1/7, 1/9), ×4, 52 cm⁻¹, 4.6 km/s, 0.48 ps, 1.5%; branch 3 at q = (0, 1/7, 0), ×2, 38 cm⁻¹, 4.6 km/s, 0.81 ps, 1.4%; branch 2 at q = (0, 1/7, 1/9), ×4, 28 cm⁻¹, 2.5 km/s, 1.4 ps, 1.3%. The modes nearest Γ also stand for the longer waves that the mesh misses, so their shares, and those of the lowest frequencies, depend on the mesh. The four-phonon rates are sampled at random, so the lifetime and share of a mode that is scattered mostly that way can be far off.", "It would be 34% higher without four-phonon scattering, 1% higher with one isotope of each element, and the same by relaxation times. Tunnelling between modes gives 72% of it, or 0.69 W/(m K), which is left out of the shares of the heat above. Our own correction for the longest sound waves, which phono3py's mesh samples poorly, gives 3% of the conductivity. In grains of 100 nm, whose walls scatter every phonon, it is 0.95 W/(m K), or 100% as much. That includes 0.69 W/(m K) of tunnelling, which was calculated again with the walls' scattering added to the modes' widths. Of the heat in those grains, tunnelling aside, half is carried below 299 cm⁻¹ and nine tenths below 703, and the lowest three branches carry 26%. With tunnelling, the conductivity within such a grain is 1.03 W/(m K) along a, 0.89 along b and 0.92 along c. Tunnelling isn't calculated again for the mean values without four-phonon scattering and with one isotope of each element, but is held at 0.69 W/(m K).", "By the fitted force constants, the lowest optical mode at Γ is 47 cm⁻¹, moving the atoms mostly along c, with 83% of its kinetic energy on U and 16% on O; and the lowest mode of the waves that double the cell, at q = (1/2, 0, 0), is 30 cm⁻¹, moving the atoms mostly along c, with 78% of its kinetic energy on U and 19% on O (10% on O3). Under 40 cm⁻¹ the fit can be off by tens of cm⁻¹, and can hide a weak instability. A mode can be low because its atoms are heavy, so these shares needn't show which atom is held most loosely.", "At 600 K its phonons are strongly damped. Heat then also shifts their frequencies, which is left out, and can change the value by a third or more.", "A separate calculation of its harmonic spectrum, by frozen waves, found no imaginary mode at its own wavevectors."]}, "run_times": {"this_property": ["Drawing of randomly displaced supercells: 2 s on 4 vCPUs (AMD EPYC).", "r²SCAN single point, 46 runs: from 7 s (84 atoms, 4 k-points) to 37 s (112 atoms, 6 k-points) on 16 vCPUs, summing to 13 min.", "r²SCAN single point, 8 runs: from 22 s (84 atoms, 2 k-points) to 28 s (112 atoms, 1 k-point) on 4 vCPUs (AMD EPYC), summing to 3.4 min.", "r²SCAN DFPT permittivity and Born charges with their ground state (28 atoms, 48 k-points, 192-point k-mesh for the field's response in a reduced basis): 3.8 min on 16 vCPUs (AMD EPYC).", "phono3py and FourPhonon, phonon Boltzmann transport with three-phonon scattering and randomly sampled four-phonon processes, after a fit of force constants to given forces (28 atoms, 189 three-phonon q-points): 6.1 min on 16 vCPUs (AMD EPYC).", "Together these used 6.3 vCPU-hours."]}}